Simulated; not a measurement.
{"formula": "InNb3O9", "space_group": "P2_1", "property": "spin–orbit splittings at the band edges", "method": {"name": "r²SCAN with spin–orbit coupling", "program": "dft", "known_error": "In our tests on 11 semiconductors with no atom heavier than tellurium, r²SCAN's split-off energies were typically 5% under the measured ones (in Carrier and Wei, arXiv:cond-mat/0403409), while its gaps are usually too narrow, and its spin splittings have had only one test against measurement (Sakano et al., arXiv:1205.3005)."}, "notes": ["The bands, and so the gap, were made self-consistent with spin–orbit coupling, with no atom moved.", "Coordinates of k are in the reciprocal axes of the conventional cell.", "The remaining notes are on the crystal's structure and ground state.", "In a wide-gap oxide of Ti, V, Nb, Ta, Mo or W, the gap in r²SCAN is typically 0 to 15% below the measured edge of absorption, by our tests."], "values": {"r²SCAN_gap_without_the_coupling_eV": 3.28, "r²SCAN_gap_with_the_coupling_eV": 3.28, "valence_top_at": "near k = (0, 0.33, 0.5)", "conduction_bottom_at": "zone-boundary point k = (0.5, 0, −0.5)", "valence_spin_splitting_meV": 1, "conduction_spin_splitting_meV": 0, "conduction_spin_splitting_coefficient_α_eV_Å": 0.05}, "structure": {"cell": {"a": 5.095, "b": 7.496, "c": 8.265, "beta": 91.67}, "sites": [["In", "2a", 0.0255, 0, 0.4447], ["Nb", "2a", 0.0096, 0.1989, 0], ["Nb", "2a", 0.4703, 0.7595, 0.6941], ["Nb", "2a", 0.482, 0.243, 0.7011], ["O", "2a", 0.1183, 0.9743, 0.9759], ["O", "2a", 0.1535, 0.6569, 0.7815], ["O", "2a", 0.1513, 0.2956, 0.7919], ["O", "2a", 0.248, 0.2903, 0.4734], ["O", "2a", 0.2661, 0.6808, 0.4715], ["O", "2a", 0.3224, 0.2919, 0.1246], ["O", "2a", 0.3306, 0.6679, 0.1184], ["O", "2a", 0.3201, 0.988, 0.6512], ["O", "2a", 0.3877, 0.9856, 0.3156]], "relaxed_in": "r²SCAN", "starting_structure": "a calculated one from the Alexandria database"}, "ground_state": {"method": "r²SCAN", "program": "dft", "energy_above_hull_meV_per_atom": 58, "magnetic_order": "none"}, "notes_on_the_results": {"notes": ["Without the coupling, neither edge is a threefold level that lies clear of the other bands, so no split-off energy is given.", "Spins at the valence edge: the band's two branches lie within 1 meV of each other. The edge lies 0.140 Å⁻¹ from the zone-boundary point k = (0, 0.5, 0.5), where time reversal makes them meet, and 38 meV higher than the band there. That is more than the splitting, so the edge has been moved by something else, and no linear coefficient describes it.", "Spins at the conduction edge: the band's two branches lie within 1 meV of each other. Near the zone-boundary point k = (0.5, 0, −0.5) they part by 2αk, with a linear coefficient α of 0.05 eV Å along [1 0 1] and next to nothing across it. The spins keep mostly to one axis, along [3 0 2]. Their component along it makes up 96% of their squared length, with each direction of k weighted by its splitting squared. Rashba's pattern makes up 1% of the spins' squared length, with the same weights."]}, "run_times": {"this_property": ["r²SCAN+SOC single point with band energies (26 atoms, 36 k-points, with a search for the band edges over many further k-points): 1.9 min on 16 vCPUs (AMD EPYC)."]}}